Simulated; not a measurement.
{"formula": "Sr2CoZnN", "space_group": "P4/mmm", "property": "electric field gradients and quadrupole couplings", "method": {"name": "r²SCAN", "program": "dft", "known_error": "In our tests on 74 crystals, none a known magnet or with a U, 83 quadrupole couplings lay typically 10% from the measured ones, but small ones can be far off, and in four salts with nearly degenerate d orbitals Fe's Mössbauer splittings were mostly 1.6 to 3 times too large."}, "notes": ["The gradients are for atoms at rest. Vzz is the tensor's principal value of largest size. A coupling is the size of eQVzz/h, for the isotope's tabulated quadrupole moment Q (Stone, IAEA, INDC(NDS)-0833, 2021).", "The gradients are those of the magnetic state, whose order, uneven filling of the orbitals or slight distortion can give a site a gradient or an asymmetry that the structure's symmetry forbids. Where it makes a site's atoms differ, the largest is given. An NQR line leaves out the hyperfine field of that order, which would split it.", "The remaining notes are on the crystal's structure and ground state.", "r²SCAN can give a metal moments that are too large, or that the real one lacks, and can choose the wrong order.", "r²SCAN puts the magnetic metals Cr, Fe and Co too low in energy beside many of their compounds, so this crystal's energy above the hull may be too high."], "caution": "Some of these results are doubtful; see the notes after them.", "structure": {"cell": {"a": 5.444, "c": 3.571}, "sites": [["Sr", "2e", 0, 0.5, 0.5], ["Co", "1a", 0, 0, 0], ["Zn", "1c", 0.5, 0.5, 0], ["N", "1b", 0, 0, 0.5]], "relaxed_in": "r²SCAN", "starting_structure": "a calculated one from the Alexandria database"}, "values": {"sites": {"Sr": {"Vzz_1e21_V_per_m2": -11.2, "asymmetry": 0.38, "isotope": "87Sr", "quadrupole_coupling_size_MHz": 82.4, "highest_NQR_line_MHz": 13.6}, "Co": {"Vzz_1e21_V_per_m2": 0.01}, "Zn": {"Vzz_1e21_V_per_m2": -2.25, "asymmetry": 0.0, "isotope": "67Zn", "quadrupole_coupling_size_MHz": 6.64, "highest_NQR_line_MHz": 1.99}, "N": {"Vzz_1e21_V_per_m2": -2.67, "asymmetry": 0.0, "isotope": "14N", "quadrupole_coupling_size_MHz": 1.32, "highest_NQR_line_MHz": 0.991}}}, "ground_state": {"method": "r²SCAN", "program": "dft", "energy_above_hull_meV_per_atom": 89, "magnetic_order": "antiferromagnetic"}, "notes_on_the_results": {"notes": ["At Co, a coarser mesh of k-points changes the gradient by 227%.", "By Löwdin's projections, Co's d orbitals hold 7.64 electrons, and dxy + dx²−y² − (dxz + dyz)/2 − dz² is +0.90, with z along the axis of Vzz. These counts move charge from anions to cations, so they compare only between sites with like neighbours, and to about 0.03 electron. A positive imbalance makes Vzz more positive, but uneven p orbitals, which aren't counted, often outweigh it.", "At Sr, Zn and N, a coarser mesh of k-points may change the gradient by up to a quarter, or by 0.04 × 10²¹ V/m² where it is small.", "At Co the asymmetry comes out as 0.00, with Vzz along c (towards a neighbouring N), and 59Co's coupling and highest NQR line as 0.104 and 0.022 MHz. Only Vzz is given as a value, and it shows only that the gradient is near zero, since in a metal so small a one may be mostly the k-mesh's noise."]}, "run_times": {"this_property": ["r²SCAN single point with electric field gradients, 2 runs (10 atoms, spin-polarised): 16 s (864 k-points) and 24 s (1,936 k-points) on 16 vCPUs (AMD EPYC).", "r²SCAN single point (10 atoms, 512 k-points, spin-polarised): 16 s on 16 vCPUs (AMD EPYC).", "Together these used 15 vCPU-minutes."]}}